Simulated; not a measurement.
{"formula": "Cs2Ce2PaS6", "space_group": "C2/m", "property": "relaxed structure and formation energy", "method": {"name": "r²SCAN+rVV10", "program": "dft", "known_error": "On compounds of Pa to Cm in our tests, with or without rVV10, it missed over 50 measured formation enthalpies by 0.07 to 0.08 eV per atom and 147 volumes by 2.2% on average. Its competing phases and elements may have used any of our builds. Put on one zero, their energies agreed within 0.13 meV per atom in nine of ten, but about one magnetic run in fifty ended in another state."}, "notes": ["A learned potential took the relaxation's first steps, and DFT finished it. No distortion of lower symmetry was looked for, except any that an order of spins or orbitals brings, so the crystal may be unstable against one.", "The values with spin–orbit coupling rest on a further run, with no atom moved and the spins started along c. All the others leave it out. With Pa to Cm we haven't tested the coupling's effect on the formation energy against measurement, and it can differ much between functionals and between programs.", "The hull is built from a list of measured and predicted phases of these elements, in the same method. Most of those were relaxed by a learned potential and then loosely by DFT, which in a few left the potential's cell as it was.", "In our tests the cohesive energies of Th to Cm missed by up to 1 eV per atom.", "A label such as S1 counts that element's sites, in the structure's order.", "The formation energy is relative to bcc Cs, fcc Ce, tetragonal Pa and orthorhombic S₈.", "Our list of phases has no other structure of this formula, so none was compared.", "Few compounds of Pa have been made, so a missing competing phase is likelier than usual.", "r²SCAN leaves the 4f electron of trivalent Ce at the Fermi level, which can make an insulator a metal. A partly filled 4f shell has several states in r²SCAN, and a calculation can end in one that is up to 0.1 eV per atom above the lowest.", "A partly filled 5f shell has several states in r²SCAN, and a calculation can end in one that is up to 0.1 eV per atom above the lowest, with another gap and another ranking of the magnetic orders.", "The moments on protactinium are the spins alone, without the orbital moment, which opposes the spin and is usually as large or larger. The real moments on protactinium, and their order, may be quite different, or they may vanish.", "Protactinium has no stable isotope, so this crystal is radioactive.", "With spin–orbit coupling a gap in r²SCAN+rVV10 is usually too narrow, so it needn't be nearer the real one than the gap without.", "r²SCAN+rVV10 can choose the wrong magnetic order, or give one to a crystal that really has none.", "The moment on Ce is the spin alone, without the orbital moment, which opposes the spin and is usually larger."], "caution": "Some of these results are doubtful; see the notes after them.", "values": {"formation_energy_eV_per_atom": -2.066, "energy_above_hull_meV_per_atom": 26, "cohesive_energy_eV_per_atom": 5.3, "band_gap_eV": 0.59, "gap_is_direct": true, "least_direct_gap_eV": 0.59, "density_g_per_cm3": 4.36, "volume_Å3_per_atom": 33.55, "magnetic_order": "ferromagnetic", "kind_of_order_is_decided_in_this_method": false, "net_moment_μB_per_formula_unit": 3.0, "formation_energy_with_spin_orbit_eV_per_atom": -2.064, "band_gap_with_spin_orbit_eV": 0.42, "dimensions_of_bonding": 3, "is_polar": false, "nearest_neighbours_Å": {"Pa–S": 2.74, "Ce–S": 2.86, "Cs–S": 3.52}, "neighbours": {"Cs": "6 S (2 at 3.52, 2 at 3.53 and 2 at 3.57 Å)", "Ce": "6 S (2 at 2.86, 2 at 2.87 and 2 at 2.88 Å) [CeS₆ octahedron, angles 82 to 97°]", "Pa": "6 S (2 at 2.74 and 4 at 2.75 Å) [PaS₆ octahedron, angles 86 to 94°]", "S1": "1 Pa at 2.74 Å, 2 Ce at 2.87 Å and 2 Cs at 3.52 Å", "S2": "1 Pa at 2.75 Å, 2 Ce at 2.86 and 2.88 Å and 2 Cs at 3.53 and 3.57 Å"}, "lowest_mixture_of_other_formulas": [{"formula": "CsCeS2", "space_group": "P6_3/mmc", "share_of_atoms": 0.485, "formation_energy_eV_per_atom": -2.132, "structure_is_by_analogy": true}, {"formula": "Cs2Pa2S5", "space_group": "Cmce", "share_of_atoms": 0.273, "formation_energy_eV_per_atom": -1.855, "structure_is_from": "OQMD"}, {"formula": "Ce2PaS5", "space_group": "Pnma", "share_of_atoms": 0.242, "formation_energy_eV_per_atom": -2.277, "structure_is_by_analogy": true}], "energy_above_that_mixture_meV_per_atom": 26}, "structure": {"cell": {"a": 7.258, "b": 12.505, "c": 8.497, "beta": 106.83}, "sites": [["Cs", "4g", 0, 0.1698, 0], ["Ce", "4h", 0, 0.3341, 0.5], ["Pa", "2c", 0, 0, 0.5], ["S", "4i", 0.2567, 0, 0.3186], ["S", "8j", 0.2211, 0.1614, 0.681]], "relaxed_in": "r²SCAN+rVV10", "before_relaxation": {"source": "a calculated one from the Alexandria database", "space_group": "C2/m", "cell": {"a": 7.232, "b": 12.453, "c": 8.597, "beta": 106.54}, "sites": [["Cs", "4g", 0, 0.1693, 0], ["Ce", "4h", 0, 0.3342, 0.5], ["Pa", "2c", 0, 0, 0.5], ["S", "4i", 0.2563, 0, 0.3212], ["S", "8j", 0.2194, 0.1607, 0.6782]]}}, "notes_on_the_results": {"notes": ["Through its 6 S, Ce shares edges with 3 Ce and 3 Pa. Through its 6 S, Pa shares edges with 6 Ce. That count leaves out Cs.", "The relaxed crystal is itself among the listed phases, one from Alexandria.", "The magnetic order is undecided, since the lowest states are too close to rank with confidence.", "The magnetic order is in doubt, since the runs that ranked the orders may have filled the orbitals differently.", "The band gap is direct, at Γ. Both edges of the gap belong to the majority spin. The valence bands are as high at the zone-boundary point k = (0, 0, 0.5), to within 0.01 eV. r²SCAN puts the filled 5f levels of protactinium too high and the empty ones too low, so the real gap may be much wider than r²SCAN's. Here k is in the reciprocal axes of the conventional cell.", "Spin–orbit coupling changes the gap by at most a third, and on average narrows the direct gaps by under a third of the least one, so the bands are taken not to be inverted by it."]}, "run_times": {"relaxation_and_ground_state": ["The learned potential PET-MAD, first guess at the structure, which DFT may not use (11 atoms): 12 s on 4 vCPUs (AMD EPYC).", "r²SCAN+rVV10 single point (11 atoms, 24 k-points, spin-polarised): 4.7 min on 4 vCPUs (Intel Xeon).", "r²SCAN+rVV10 single point, 16 runs (spin-polarised): from 25 s (22 atoms, 24 k-points, light settings) to 10 min (11 atoms, 144 k-points) on 16 vCPUs, summing to 45 min.", "r²SCAN+rVV10 single point (22 atoms, 64 k-points, spin-polarised): 9.5 min on 32 vCPUs (Intel Xeon).", "r²SCAN+rVV10 relaxation (11 atoms, 48 k-points, spin-polarised, 6 steps): 74 s on 16 vCPUs (AMD EPYC).", "r²SCAN+rVV10 single point (11 atoms, 48 k-points, light settings): 14 s on 4 vCPUs (Intel Xeon).", "r²SCAN+rVV10 single point, 3 runs (22 atoms, spin-polarised): from 19 s (32 k-points, light settings) to 56 s (72 k-points) on 16 vCPUs, summing to 2.0 min.", "r²SCAN+rVV10 single point with band energies, 3 runs (11 atoms, spin-polarised): from 5.8 min (32 k-points, bands at 15 k-points) to 10 min (100 k-points, bands at 136 k-points) on 16 vCPUs (Intel Xeon), summing to 24 min.", "r²SCAN+rVV10+SOC single point with band energies, 2 runs (11 atoms, 32 k-points): 5.0 min (bands at 15 k-points) and 11 min (with a search for the band edges over many further k-points) on 16 vCPUs (Intel Xeon).", "Together these used 29 vCPU-hours."]}}